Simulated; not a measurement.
{"formula": "RbCdInBr6", "space_group": "P312", "property": "relaxed structure and formation energy", "method": {"name": "r²SCAN+rVV10", "program": "dft"}, "notes": ["A learned potential took the relaxation's first steps, and DFT finished it. No distortion of lower symmetry was looked for, except any that an order of spins or orbitals brings, so the crystal may be unstable against one.", "The hull is built from a list of measured and predicted phases of these elements, in the same method. Most of those were relaxed by a learned potential and then loosely by DFT, which in a few left the potential's cell as it was.", "The formation energy is relative to bcc Rb, hcp Cd, fcc In and solid Br₂.", "Our list of phases has no other structure of this formula, so none was compared.", "The gap of a halide in r²SCAN+rVV10 is typically 25 to 35% too narrow, by our tests."], "structure": {"cell": {"a": 7.034, "c": 7.438}, "sites": [["Rb", "1a", 0, 0, 0], ["Cd", "1d", "1/3", "2/3", 0.5], ["In", "1f", "2/3", "1/3", 0.5], ["Br", "6l", 0.373, 0.0087, 0.7116]], "relaxed_in": "r²SCAN+rVV10", "before_relaxation": {"source": "a calculated one from the Alexandria database", "space_group": "P312", "cell": {"a": 7.184, "c": 7.68}, "sites": [["Rb", "1a", 0, 0, 0], ["Cd", "1d", "1/3", "2/3", 0.5], ["In", "1f", "2/3", "1/3", 0.5], ["Br", "6l", 0.3775, 0.0092, 0.7077]]}}, "values": {"formation_energy_eV_per_atom": -1.233, "energy_above_hull_meV_per_atom": 29, "cohesive_energy_eV_per_atom": 2.75, "band_gap_eV": 3.23, "gap_is_direct": false, "least_direct_gap_eV": 3.25, "density_g_per_cm3": 4.13, "volume_Å3_per_atom": 35.41, "magnetic_order": "none", "dimensions_of_bonding": 3, "is_polar": false, "nearest_neighbours_Å": {"In–Br": 2.69, "Cd–Br": 2.77, "Rb–Br": 3.37}, "neighbours": {"Rb": "6 Br at 3.37 Å [RbBr₆ octahedron, angles 84 to 97°]", "Cd": "6 Br at 2.77 Å [CdBr₆ octahedron, angles 82 to 97°]", "In": "6 Br at 2.69 Å [InBr₆ octahedron, angles 85 to 97°]", "Br": "1 In at 2.69 Å, 1 Cd at 2.77 Å (In–Br–Cd 96°) and 1 Rb at 3.37 Å"}, "lowest_mixture_of_other_formulas": [{"formula": "Rb3In2Br9", "space_group": "P6_3/mmc", "share_of_atoms": 0.518, "formation_energy_eV_per_atom": -1.471, "structure_is_from": "Alexandria"}, {"formula": "CdBr2", "space_group": "P6_3mc", "share_of_atoms": 0.333, "formation_energy_eV_per_atom": -1.048, "structure_is_from": "the Materials Project"}, {"formula": "InBr3", "space_group": "C2/m", "share_of_atoms": 0.148, "formation_energy_eV_per_atom": -1.007, "structure_is_from": "the Materials Project"}], "energy_above_that_mixture_meV_per_atom": 29}, "notes_on_the_results": {"notes": ["Through its 6 Br, Cd shares edges with 3 In. Through its 6 Br, In shares edges with 3 Cd. That count leaves out Rb.", "No moments survive from a start with parallel spins.", "The band gap is indirect, from a point near k = (0.11, 0.11, 0.28) to Γ. The least direct gap lies at Γ. Here k is in the reciprocal axes of the conventional cell."], "on_the_method": {"known_error": "On compounds with a large volume per atom in our tests, it missed measured formation enthalpies by 0.06 eV per atom and volumes by 1.7% on average. Its competing phases and elements may have used any of our builds. Put on one zero, their energies agreed within 0.13 meV per atom in nine of ten, but about one magnetic run in fifty ended in another state."}}, "run_times": {"relaxation_and_ground_state": ["The learned potential PET-MAD, first guess at the structure, which DFT may not use (9 atoms): 23 s on 4 vCPUs (Intel Xeon).", "r²SCAN+rVV10 single point (9 atoms, 48 k-points, spin-polarised): 18 s on 4 vCPUs (Intel Xeon).", "r²SCAN+rVV10 relaxation (9 atoms, 48 k-points, 7 steps): 22 s on 4 vCPUs (Intel Xeon).", "r²SCAN+rVV10 relaxation (9 atoms, 150 k-points, 2 steps): 7 s on 16 vCPUs (Intel Xeon).", "r²SCAN+rVV10 single point with band energies, 2 runs (9 atoms, 48 k-points): 15 s (bands at 34 k-points) and 16 s (bands at 14 k-points) on 4 vCPUs (Intel Xeon).", "Together these used 8.1 vCPU-minutes."]}}